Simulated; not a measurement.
{"formula": "Ag2CuAsS4", "space_group": "I-4", "property": "band gap under pressure", "method": {"name": "r²SCAN, from cells of slightly less and more volume with the shape and atoms relaxed, at 0 K", "program": "dft", "known_error": "In our tests of r²SCAN on nine mostly stiff crystals without moments, the gap's dE/d ln V was on average 1.0 eV from the measured one and its dE/dP 7 meV per GPa, though a soft crystal's error per GPa can be many times that."}, "notes": ["The remaining notes are on the crystal's structure and ground state.", "r²SCAN puts Cu's and Ag's filled d levels too high, so such a compound's gap is typically 0.6 to 1.1 eV too narrow, and can close."], "structure": {"cell": {"a": 5.696, "c": 10.343}, "sites": [["Ag", "2a", 0, 0, 0], ["Ag", "2c", 0, 0.5, 0.25], ["Cu", "2b", 0, 0, 0.5], ["As", "2d", 0, 0.5, 0.75], ["S", "8g", 0.2045, 0.2574, 0.6251]], "relaxed_in": "r²SCAN", "starting_structure": "a calculated one from the Alexandria database"}, "values": {"gap_slope_with_pressure_meV_per_GPa": 37.5, "gap_slope_with_log_volume_eV": -2.44, "least_direct_gap_slope_with_log_volume_eV": -2.38, "hydrostatic_bulk_modulus_GPa": 65.1}, "ground_state": {"method": "r²SCAN", "program": "dft", "energy_above_hull_meV_per_atom": 13, "band_gap_eV": 0.59, "magnetic_order": "none"}, "notes_on_the_results": {"notes": ["With 2% less and more volume (steps of 0.02 in ln V), and the shape and atoms relaxed, the pressure changes by +1.36 and −1.24 GPa, which is a bulk modulus of 65.1 GPa. Each 1% of volume changes a by 0.26% and c by 0.48%.", "The r²SCAN gap changes by +49 meV when squeezed and by −49 meV when stretched, so dE/d ln V is −2.44 eV and dE/dP is 37.5 meV per GPa.", "The least direct gap changes by +48 meV when squeezed and by −48 meV when stretched, so its dE/d ln V is −2.38 eV and its dE/dP is 36.6 meV per GPa."]}, "run_times": {"this_property": ["r²SCAN relaxation in a fixed cell, 7 runs (8 atoms, 245 k-points): from 7 s (1 step) to 13 s (2 steps) on 16 vCPUs (AMD EPYC), summing to 70 s.", "r²SCAN single point with band energies, 3 runs (8 atoms, 128 k-points, bands at 45 k-points): 15 to 16 s each on 4 vCPUs (AMD EPYC), summing to 47 s.", "Together these used 22 vCPU-minutes."]}}